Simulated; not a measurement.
{"formula": "Zn2(PO4)(OH)", "space_group": "P-1", "property": "effective masses", "method": {"name": "r²SCAN without spin–orbit coupling or phonons, as the bare bands' conductivity masses, averaged over each edge's carriers at 300 K", "program": "The DFT code and BoltzTraP2 26.3.1", "known_error": "We have no test on bands as narrow as its holes', whose masses depend strongly on the functional, and whose real carriers often hop as small polarons, while in our tests the electrons' masses of 12 semiconductors were 8% off HSE06's."}, "notes": ["A carrier's mass is the harmonic mean over directions.", "The distance to the next band is the least at one k-point, among the states within 0.1 eV of the edge.", "Coordinates of k are in the reciprocal axes of the conventional cell.", "The remaining notes are on the crystal's structure and ground state.", "The gap in r²SCAN is typically 20 to 30% too narrow, by our tests."], "values": {"electron_mass_mₑ": 0.43, "electron_masses_by_direction_mₑ": {"at 11° from a": 0.41, "at 11° from the normal to the ac plane": 0.43, "at 11° from c": 0.46}, "electron_density_of_states_mass_mₑ": 0.43, "effective_density_of_conduction_states_at_300_K_per_cm3": 7e+18, "conduction_bottom_at": "Γ", "distance_to_the_next_conduction_band_eV": 2.9, "hole_mass_mₑ": 3.7, "hole_masses_by_direction_mₑ": {"at 10° from [1−11]": 2.0, "at 18° from [011]": 3.9, "at 19° from [10−1]": 18}, "hole_density_of_states_mass_mₑ": 6.8, "effective_density_of_valence_states_at_300_K_per_cm3": 4.4e+20, "valence_top_at": "near k = (0.38, 0, −0.36)", "distance_to_the_next_valence_band_eV": 0.12}, "structure": {"cell": {"a": 5.539, "b": 5.688, "c": 6.482, "alpha": 77.25, "beta": 77.39, "gamma": 87.05}, "sites": [["Zn", "2i", 0.0276, 0.2371, 0.3101], ["Zn", "2i", 0.3863, 0.7486, 0.0075], ["H", "2i", 0.433, 0.4037, 0.3235], ["P", "2i", 0.1634, 0.2512, 0.7753], ["O", "2i", 0.031, 0.7479, 0.0128], ["O", "2i", 0.0577, 0.1134, 0.6341], ["O", "2i", 0.2246, 0.5098, 0.6499], ["O", "2i", 0.36, 0.3876, 0.2039], ["O", "2i", 0.3997, 0.1208, 0.834]], "relaxed_in": "r²SCAN", "starting_structure": "a measured one from the Crystallography Open Database"}, "ground_state": {"method": "r²SCAN", "program": "dft", "energy_above_hull_meV_per_atom": 0, "magnetic_order": "none"}, "run_times": {"this_property": ["r²SCAN single point with band energies, 5 runs (18 atoms, 48 k-points): from 8 s (bands at 320 k-points) to 11 s (bands at 303 k-points) on 16 vCPUs (AMD EPYC), summing to 49 s.", "r²SCAN single point with band energies (18 atoms, 48 k-points, bands at 1 k-point): 9 s on 4 vCPUs (AMD EPYC).", "BoltzTraP2, band interpolation and Boltzmann transport (18 atoms, 5 bands, 686 irreducible k-points): 10 s on 4 vCPUs (Intel Xeon).", "Together these used 14 vCPU-minutes."]}}